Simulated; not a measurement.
{"formula": "Mg6PtCu5", "space_group": "Cmmm", "property": "Bader charges", "method": {"name": "r²SCAN, with Bader's analysis of the density", "program": "our DFT code", "known_error": "In our tests on over 100 crystals, our DFT code's and VASP's mean charges of an element differed by 0.01 e in the median, and by about 0.3 e at most, in perchlorates, where our DFT code's match a calculation with all the electrons."}, "notes": ["Sites are numbered by element in the order of the structure's list, and are given only where an element's atoms differ by 0.05 e or more.", "A Bader charge is not an oxidation state: in a salt it's usually smaller, and in an alloy it also counts how the atoms share the space.", "Our own script averages the atoms' charges, and gives any maximum of the density on a bond between two like atoms of a non-metal or metalloid to those atoms.", "Electrons between the atoms, as in an electride, count as an atom's unless the density has a maximum there.", "The values leave out spin–orbit coupling."], "structure": {"cell": {"a": 4.42, "b": 13.287, "c": 6.231}, "sites": [["Mg", "4k", 0, 0, 0.2502], ["Mg", "8n", 0, 0.3335, 0.2494], ["Pt", "2b", 0.5, 0, 0], ["Cu", "2c", 0.5, 0, 0.5], ["Cu", "4i", 0, 0.1659, 0], ["Cu", "4j", 0, 0.1672, 0.5]], "relaxed_in": "r²SCAN", "starting_structure": "a calculated one from the Alexandria database"}, "values": {"mean_charges_e": {"Mg": 1.57, "Pt": -2.52, "Cu": -1.38}, "charges_of_unlike_sites_e": {"Cu1": -1.26, "Cu2": -1.26, "Cu3": -1.55}, "mean_basin_volumes_Å3": {"Mg": 5.7, "Pt": 31.7, "Cu": 23.4}}, "ground_state": {"method": "r²SCAN", "program": "our DFT code", "energy_above_hull_meV_per_atom": 75, "magnetic_order": "none"}, "notes_on_the_results": {"notes": ["The remaining notes are on the crystal's structure and ground state.", "The crystal's relaxation began in space group P2/m with 12 atoms in the primitive cell, and ended within 0.03 Å of the higher symmetry of space group Cmmm."]}, "run_times": {"this_property": ["Our DFT code, r²SCAN single point with Bader charges (12 atoms, 480 k-points): 25 s on 16 vCPUs (Intel Xeon)."]}}